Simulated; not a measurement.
{"formula": "KCuSbI6", "space_group": "C2", "property": "electric field gradients and quadrupole couplings", "method": {"name": "r²SCAN+U+rVV10 (U = 3 eV on Cu)", "program": "dft", "known_error": "In our tests on 74 crystals, none a known magnet or with a U, 83 quadrupole couplings lay typically 10% from the measured ones, but small ones can be far off, and in four salts with nearly degenerate d orbitals Fe's Mössbauer splittings were mostly 1.6 to 3 times too large."}, "notes": ["The gradients are for atoms at rest. Vzz is the tensor's principal value of largest size. A coupling is the size of eQVzz/h, for the isotope's tabulated quadrupole moment Q (Stone, IAEA, INDC(NDS)-0833, 2021). A site's number counts its element's sites in the structure's order.", "Spin–orbit coupling is left out, which can move the gradients at and beside Sb and I. In our tests it moved some heavy elements' by next to nothing, and Bi's in Bi₂Se₃ by over half."], "caution": "Some of these results are doubtful; see the notes after them.", "structure": {"cell": {"a": 9.324, "b": 11.048, "c": 7.838, "beta": 113.79}, "sites": [["K", "2a", 0, 0, 0], ["Cu", "2b", 0, 0.1837, 0.5], ["Sb", "2b", 0, 0.5318, 0.5], ["I", "4c", 0.1012, 0.3254, 0.7858], ["I", "4c", 0.1252, 0.6948, 0.8063], ["I", "4c", 0.1904, 0.0069, 0.5149]], "relaxed_in": "r²SCAN+U+rVV10 (U = 3 eV on Cu)", "starting_structure": "a calculated one from the Alexandria database"}, "values": {"sites": {"K": {"Vzz_1e21_V_per_m2": -0.95, "asymmetry": 0.21, "isotope": "39K", "quadrupole_coupling_size_MHz": 1.38, "highest_NQR_line_MHz": 0.696}, "Cu": {"Vzz_1e21_V_per_m2": -2.15, "asymmetry": 0.93, "Vzz_axis": "at 37° to its shortest bond (to I)", "isotope": "63Cu", "quadrupole_coupling_size_MHz": 11.4, "highest_NQR_line_MHz": 6.48}, "Sb": {"Vzz_1e21_V_per_m2": 2.78, "asymmetry": 0.23, "isotope": "121Sb", "quadrupole_coupling_size_MHz": 36.4, "highest_NQR_line_MHz": 10.8}, "I1": {"Vzz_1e21_V_per_m2": 36.0, "asymmetry": 1.0, "isotope": "127I", "quadrupole_coupling_size_MHz": 599, "highest_NQR_line_MHz": 159}, "I2": {"Vzz_1e21_V_per_m2": 70.3, "asymmetry": 0.21, "isotope": "127I", "quadrupole_coupling_size_MHz": 1170, "highest_NQR_line_MHz": 348}, "I3": {"Vzz_1e21_V_per_m2": 61.6, "asymmetry": 0.23, "isotope": "127I", "quadrupole_coupling_size_MHz": 1025, "highest_NQR_line_MHz": 305}}}, "ground_state": {"method": "r²SCAN+U+rVV10", "program": "dft", "energy_above_hull_meV_per_atom": 86, "magnetic_order": "none"}, "notes_on_the_results": {"notes": ["By Löwdin's projections, Cu's d orbitals hold 9.88 electrons, and dxy + dx²−y² − (dxz + dyz)/2 − dz² is −0.03, with z along the axis of Vzz. These counts move charge from anions to cations, so they compare only between sites with like neighbours, and to about 0.03 electron. A positive imbalance makes Vzz more positive, but uneven p orbitals, which aren't counted, often outweigh it.", "At K, Sb, I1, I2 and I3, a coarser mesh of k-points may change the gradient by up to a quarter, or by 0.04 × 10²¹ V/m² where it is small.", "Where the asymmetry is near 1, Vzz's sign and axis say little.", "The remaining notes are on the crystal's structure and ground state.", "The crystal comes out as a metal with its U, which suits insulators: a U favours moments, and an order of charges or orbitals that would open a gap can be missed."]}, "run_times": {"this_property": ["r²SCAN+U+rVV10 single point with electric field gradients, 2 runs (9 atoms): 72 s (567 k-points) and 84 s (1,152 k-points) on 16 vCPUs.", "r²SCAN+U+rVV10 single point (9 atoms, 294 k-points): 90 s on 16 vCPUs (Intel Xeon).", "Together these used 66 vCPU-minutes."]}}